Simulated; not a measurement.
{"formula": "Fe(TeO3)F", "space_group": "P2_1/c", "property": "electronic permittivity and Born charges", "method": {"name": "HSE06 perturbation theory, with the ions held, on the structure from r²SCAN+U (U = 2.5 eV on Fe), in its magnetic order", "program": "dft", "known_error": "In our tests of HSE06 on 15 magnetic insulators, beside four in which it gave no value or didn't finish, the electronic permittivity was typically 6% from the measured one, and no crystal's mean error was much over 10%, except in two compounds of Eu, whose values were 20 and 51% too high."}, "notes": ["The indices and the reflectance, at normal incidence, hold well below the gap and above the vibrations, and the polarisability is by Clausius and Mossotti's relation. A single permittivity is a mean over directions, and the single index and the reflectance follow from the mean electronic permittivity. The principal indices are listed lowest first, and the birefringence is their spread.", "Tensors have x along a and y in the plane of a and b, and a Born tensor is that of the atom at its site's listed position, with a row for each direction of the field. An element's sites are numbered in the structure's order.", "The structure's stability wasn't tested in HSE06.", "The values leave out spin–orbit coupling.", "The remaining notes are on the crystal's structure and ground state.", "In our tests on oxides, the gap in r²SCAN with a U missed measured ones by 0.5 eV on average, and was about as often too wide as too narrow.", "r²SCAN+U can choose the wrong magnetic order, or give one to a crystal that really has none."], "caution": "Some of these results are doubtful; see the notes after them.", "values": {"electronic_permittivity": 4.17, "refractive_index": 2.04, "principal_refractive_indices": [1.948, 2.044, 2.129], "birefringence": 0.181, "reflectance_below_the_gap": 0.117, "electronic_polarisability_Å3_per_formula_unit": 9.9, "electronic_permittivity_tensor": [[4.25, 0, -0.14], [0, 3.79, 0], [-0.14, 0, 4.46]], "born_charges_e": [{"site": "Fe", "mean": 3.98, "tensor": [[3.62, 0.04, 0.34], [-0.42, 3.72, 0], [-0.07, 0.18, 4.59]]}, {"site": "Te", "mean": 4.14, "tensor": [[4.56, -0.95, -0.65], [-0.62, 3.53, -0.76], [-0.31, -0.51, 4.32]]}, {"site": "O1", "mean": -2.06, "tensor": [[-1.65, -0.56, -0.23], [-0.51, -1.54, 0.49], [-0.33, -0.02, -2.99]]}, {"site": "O2", "mean": -2.34, "tensor": [[-2.54, -1.06, 1.12], [-0.52, -1.77, -0.05], [1.38, 0.26, -2.71]]}, {"site": "O3", "mean": -2.2, "tensor": [[-2.71, 1.96, -0.27], [1.19, -2.24, 0.03], [-0.36, 0.26, -1.66]]}, {"site": "F", "mean": -1.52, "tensor": [[-1.29, -0.02, -0.31], [0.04, -1.7, 0.32], [-0.31, 0.35, -1.55]]}]}, "structure": {"cell": {"a": 5.114, "b": 5.103, "c": 12.835, "beta": 105.42}, "sites": [["Fe", "4e", 0.1102, 0.2458, 0.072], ["Te", "4e", 0.3219, 0.1921, 0.832], ["O", "4e", 0.0762, 0.0787, 0.7031], ["O", "4e", 0.1221, 0.0651, 0.929], ["O", "4e", 0.4565, 0.11, 0.1569], ["F", "4e", 0.2372, 0.5627, 0.0099]], "relaxed_in": "r²SCAN+U (U = 2.5 eV on Fe)", "starting_structure": "a measured one from the Crystallography Open Database"}, "ground_state": {"method": "r²SCAN+U", "program": "dft", "energy_above_hull_meV_per_atom": 0, "magnetic_order": "antiferromagnetic"}, "notes_on_the_results": {"notes": ["The field's k-mesh was a little too coarse. So HSE06's response is corrected by half of the change that PBEsol+U shows from that mesh to a converged one, since HSE06's electronic permittivity changed by about that share in our tests. Uncorrected, the mean electronic permittivity is 4.14."]}, "run_times": {"this_property": ["HSE06 single point (24 atoms, 18 k-points, spin-polarised): 72 s on 16 vCPUs (AMD EPYC).", "HSE06 DFPT permittivity and Born charges with their ground state (24 atoms, 18 k-points, spin-polarised): 36 min on 32 vCPUs (AMD EPYC).", "PBEsol+U single point (24 atoms, 32 k-points, spin-polarised): 67 s on 4 vCPUs (AMD EPYC).", "PBEsol+U single point (24 atoms, 120 k-points, spin-polarised): 37 s on 16 vCPUs (AMD EPYC).", "PBEsol+U single point with band energies, 2 runs (24 atoms, 120 k-points, spin-polarised): 43 s (bands at 34 k-points) and 66 s (bands at 89 k-points) on 16 vCPUs (AMD EPYC).", "PBEsol+U DFPT permittivity and Born charges with their ground state, 2 runs (24 atoms, spin-polarised): 4.2 min (18 k-points) and 13 min (60 k-points, 240-point k-mesh for the field's response in a reduced basis) on 16 vCPUs (AMD EPYC).", "Together these used 25 vCPU-hours."]}}